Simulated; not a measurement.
{"step": "TiCl4* → TiCl3* + Cl*", "covered_by": "Ti*, 26 in the cell, or 19.0 a nm²", "face": "γ-TiAl(110)", "about": "Part of a network of reactions for the thermal atomic layer deposition of TiAl on itself. The slab was cut from the crystal at rev-vdW-DF2's lattice (a = 2.808, c = 4.064 Å), and is 8.4 Å thick, with its lowest 57% of atoms held and Al outermost. Its indices are those of the usual four-atom cell, whose a is √2 times that one. In rev-vdW-DF2 it had the lowest surface energy, by only 1 to 3%, of 8 endings of 5 low-index faces that aren't polar, each in its smallest cell, at chemical potentials midway between those of the film's equilibria with its two neighbouring solids. In rev-vdW-DF2's tests of this slab with Cl, CO and an adatom, a finer k-mesh than the energies' moved an energy of adsorption by up to 0.02 eV (1.3%), a wider cell (where the site was the same) by 0.02 eV (1.4%), and more held layers by 0.09 eV (6.0%), where the percentages are of those energies' mean size. The film is taken to be this form of the crystal, though it may grow in another, or be amorphous. The clean slab has no moment in rev-vdW-DF2, but r²SCAN+rVV10 has a magnetic state that is 5 meV an atom lower, which isn't used.", "method": "Plane-wave PAW DFT in our DFT code. rev-vdW-DF2 made the structures and vibrations, from starts that learned potentials proposed, and r²SCAN+rVV10, optB88-vdW and RPBE are single points on those structures. optB88-vdW is close kin to rev-vdW-DF2, so their agreement shows little. RPBE has no dispersion, so it binds large fragments too weakly, to the slab and to each other. A star marks what is adsorbed. Energies are electronic, with no zero-point energy unless they say so. PET-MAD ran with D3 dispersion. The slab is Al48Ti36, with its lowest 48 atoms held, in a cell of 1.37 nm² by 27.5 Å, with a dipole correction. Its k-mesh is 2×2 shifted for structures and 3×3 for energies, which are extrapolated from a Gaussian smearing of 0.2 eV. Each energy had a search for lower electronic states. rev-vdW-DF2's also tested for a magnet, and the other methods have spin only where it found one. In a bond or a structure the slab's atoms are marked (s) and the layer's (l), and z is from the slab's highest atom under the layer alone. Atoms count as bonded within 1.22 times the sum of their covalent radii plus 0.1 Å, and hollows of different stacking aren't told apart. Wavenumbers are with the slab held still, so by the reduced mass the stretch of a bond to one of its atoms is too low, by up to about half where that atom is much the lighter. The layer is held still too, so the stretch of a heavy atom's bond to one of its light atoms can be several times too low. The layer serves as the surface. Its atoms stay near their places in the lowest arrangement found in which all touch the slab, and none of the slab's moves by over about 1.8 Å. Each energy is taken against that layer alone. Whatever the equation names is added to the whole layer. Whether such a layer would form, or last at a process's temperature, isn't tested here. Each reactant and product is at its lowest found, in a cell of its own with the whole layer.", "the_layer_alone_in_rev-vdW-DF2": {"copies_by_their_bonds": {"Ti to 4 Al and 1 Ti": 12, "Ti to 1 Al": 10, "Ti to 2 Al": 4}, "contacts_of_bonding_length_between_copies": {"Ti–Ti": 82}}, "search": "The learned potential PET-MAD began 18 scans and 40 guesses with the bonds half made, and refined the lowest. DFT tried 2 of its lowest paths, and a lower one may exist. Moves between sites are taken to be faster than the step.", "known_errors": ["Against 15 barriers of small molecules on Ru, Rh, Ir and NiAl, derived from measurements (three are those of functionals that match molecular beams, one of them RPBE), the mean absolute error was 0.41 eV (46% of the mean size) in rev-vdW-DF2, 0.50 (55%) in r²SCAN+rVV10, 0.35 (39%) in optB88-vdW and 0.16 (18%) in RPBE. On average rev-vdW-DF2 put the 7 from the gas 0.56 eV (77%) too low, the 5 splittings on the surface 0.29 eV (31%) too low and the 3 recombinations 0.28 eV (22%) too high. In rev-vdW-DF2, 29 differences between them of over 0.2 eV (0.87 on average) were 58% off, and 86% had the right sign. So rev-vdW-DF2 missed our pass mark (0.2 eV and 25%, with differences under 50% off and 85% right in sign). RPBE met it. Trends between faces are barely tested. No measured case had a halogen, a precursor or a large ligand, or was on Mo or a silicide.", "In all 26 whole reactions that were checked against tabulated enthalpies (of metal halides, carbonyls and RuO₄), all four methods put the way from the gaseous precursor to the film too far uphill, by a mean 1.6 to 1.9 eV a molecule (47% to 57% of the mean size). Their spread doesn't show this error, and how it's shared among the steps is unknown.", "That check is of clean faces. Among spectators only two values were checked, water's binding among O on Ru and CO's barrier to burning among O on Rh (with 0.44 of a layer, against the measured 0.5), and the mean absolute error was 0.18 eV (20% of the mean size) in rev-vdW-DF2, 0.33 (37%) in r²SCAN+rVV10, 0.18 (21%) in optB88-vdW and 0.27 (30%) in RPBE. These are too few for a pass.", "A lower arrangement may exist. A fragment that is no step's reactant has seldom had such a start.", "Of 161 random states and tops on covered faces, a search twice as long from another seed found one lower by over 0.1 eV for 29 (18%), by 1.12 eV at most, and only a higher one for 25. It found one for 1 of the 2 that had none.", "In 14 random cases with no spin in the narrower cells, VASP's r²SCAN+rVV10 gave the saddles' heights over their two ends within 0.008 eV of this program's on average (1.0% of their mean size), and 0.04 eV at worst."], "outcome": "The top is a saddle that was converged on DFT's forces, with a negative curvature along its mode. DFT relaxations from its two sides gave the structures before and after it. Those could stop at 0.05 eV/Å, so either may be a shelf and no true minimum.", "top_above_the_reactants_eV": {"covered": {"r²SCAN+rVV10": 0.85, "optB88-vdW": 0.7, "RPBE": 0.76}, "clean": {"rev-vdW-DF2": 0.58, "r²SCAN+rVV10": 0.66, "optB88-vdW": 0.57, "RPBE": 0.47}}, "top_above_the_free_molecule_eV": {"covered": {"r²SCAN+rVV10": -6.64, "optB88-vdW": -6.17, "RPBE": -4.42, "signs": "agree"}, "clean": {"rev-vdW-DF2": -1.87, "r²SCAN+rVV10": -1.97, "optB88-vdW": -1.93, "RPBE": -0.81}}, "rise_of_the_top_from_the_clean_face_eV": {"r²SCAN+rVV10": -4.67, "optB88-vdW": -4.24, "RPBE": -3.61, "signs": "agree"}, "rates": {"about": "By transition-state theory, at kT/h over the highest in free energy of the top and the two sides, with no tunnelling, diffusion or count of equivalent paths. Where two fragments meet, a constant is per site, and is to be multiplied by both coverages. The adsorbate's atoms vibrate harmonically on a rigid slab, with imaginary modes and those under 50 cm⁻¹ raised to that, which understates the entropy of what is loosely bound. They leave out the layer's own vibrations and the entropy of its arrangements. The products apart have no energy here, so no rise to them is counted.", "°C": [200, 300, 400], "forward": {"rev-vdW-DF2_zero_point_change_to_the_top_eV": -0.01, "rev-vdW-DF2_prefactor_over_the_top_at_300_°C_per_s": "2.5e+12", "log10_rate_constant_per_s": {"rev-vdW-DF2": [4.7, 6.1, 7.0], "r²SCAN+rVV10": [3.4, 5.0, 6.1], "optB88-vdW": [5.0, 6.3, 7.2], "RPBE": [4.3, 5.7, 6.7], "range": [1.6, 1.3, 1.1], "range_without_RPBE": [1.6, 1.3, 1.1]}}, "from_the_gas": {"about": "Of an ideal gas that is trapped at every collision, and then either leaves or takes this step, on 15 sites a nm².", "collisions_per_site_and_s_at_10_Pa": [5900.0, 5300.0, 4900.0], "log10_chance_per_collision": {"rev-vdW-DF2": [0.0, 0.0, 0.0], "r²SCAN+rVV10": [0.0, 0.0, 0.0], "optB88-vdW": [0.0, 0.0, 0.0], "RPBE": [0.0, 0.0, 0.0], "range": [0.0, 0.0, 0.0], "range_without_RPBE": [0.0, 0.0, 0.0]}}}, "in_rev-vdW-DF2": {"apart": {"TiCl4*": "Ti to 5 Ti; Cl to 2 Ti (×3); Cl to 3 Ti"}, "along_the_path": {"before": {"eV_against_the_top_on_the_structures_mesh": -0.06, "parting_Ti1–Cl2_Å": 2.61, "bonded": "Ti to 5 Ti; Cl to 2 Ti (×3); Cl to 3 Ti"}, "top": {"eV_against_the_top_on_the_structures_mesh": 0.0, "parting_Ti1–Cl2_Å": 3.2, "bonded": "Ti to 5 Ti; Cl to 2 Ti (×3); Cl to 3 Ti"}, "after": {"eV_against_the_top_on_the_structures_mesh": -0.36, "parting_Ti1–Cl2_Å": 4.91, "bonded": "Ti to 4 Ti; Cl to 3 Ti; Cl to 2 Ti (×3)"}}, "at_the_top": {"bonds_to_the_slab_Å": {"Ti1–Ti(l)": [2.57, 2.72, 2.84, 2.91, 3.38], "Cl2–Ti(l)": [2.43, 2.56], "Cl3–Ti(l)": [2.46, 2.62], "Cl4–Ti(l)": [2.54, 2.54, 2.74], "Cl5–Ti(l)": [2.4, 2.62]}, "own_bonds_Å": {"Ti1–Cl3": 2.62, "Ti1–Cl4": 2.6, "Ti1–Cl5": 2.53}, "bader_charge_e": "not given, as its basins were doubtful", "work_function_eV": {"the_layer_alone": 3.67, "with_it": 3.94}, "wavenumbers_cm-1": "47i 79 84 96 119 129 146 155 161 182 209 215 224 232 240", "structure_Å": "Ti1 0.00 0.00 3.18; Cl2 2.38 1.73 4.43; Cl3 -1.82 -1.55 4.25; Cl4 1.88 -1.60 3.99; Cl5 -1.64 1.67 4.16; Ti(l) 2.11 2.42 2.11; Ti(l) -2.40 0.03 2.25; Ti(l) 2.01 -0.85 1.57; Ti(l) 0.02 1.24 0.63; Ti(l) -0.35 -1.46 0.70; Ti(l) 3.81 0.11 3.06; Ti(l) -2.22 -2.80 2.17; Ti(l) 1.98 -3.46 2.27; Ti(l) -1.82 2.97 2.15"}}, "doubts": ["Some of these results are doubtful; see the notes after them."], "notes_on_the_results": {"doubts": ["TiCl4* moves distant atoms of the slab or the layer by up to 0.76 Å, so its energy may include a change of the face itself.", "TiCl4* has a moment, but r²SCAN+rVV10 would make the whole slab a magnet. So that method ran without spin, and its energy includes rev-vdW-DF2's change with spin, of -0.01 eV.", "In rev-vdW-DF2 3 of 5 starts of TiCl4* didn't stay as they were. The lowest of those became TiCl2* + 2 Cl*, 0.89 eV below the given state, which may be short-lived.", "On PET-MAD 103 of 112 starts of TiCl4* broke up, so it may split as it lands. Its state is only the lowest that stayed whole.", "The top moves distant atoms of the slab or the layer by up to 0.8 Å, so its energy may include a change of the face itself."]}, "run_times": ["a search for a fragment's layers with the learned potential PET-MAD (112 atoms): 2,841 s on 16 vCPUs (AMD EPYC).", "anneals by molecular dynamics, and relaxations with a learned potential, and not DFT (110 atoms): 113 s on one shared H100.", "relaxations with a learned potential, and not DFT (110 atoms): 1 s on one shared H100.", "rev-vdW-DF2 relaxation of a slab in our DFT code, 2 runs (110 atoms): 215 to 293 s each on 16 vCPUs (AMD EPYC).", "rev-vdW-DF2 single point on a slab in our DFT code, with a search for lower electronic states, 3 runs (110 atoms): 116 to 600 s each on 16 vCPUs (AMD EPYC, Intel Xeon).", "a search for a fragment's poses with the learned potential PET-MAD (115 atoms): 1,805 s on 16 vCPUs (Intel Xeon).", "a search for a step's saddles with the learned potential PET-MAD (115 atoms): 2,136 s on 16 vCPUs (AMD EPYC).", "rev-vdW-DF2 search for a saddle and its ends in our DFT code, with the learned potential PET-MAD choosing the steps (115 atoms): 8,059 s on 16 vCPUs (AMD EPYC).", "r²SCAN+rVV10 single point on a slab in our DFT code, with a search for lower electronic states, 2 runs (110 to 115 atoms): 227 to 252 s each on 16 vCPUs (AMD EPYC).", "optB88-vdW single point on a slab in our DFT code, with a search for lower electronic states, 2 runs (110 to 115 atoms): 69 to 217 s each on 16 vCPUs (AMD EPYC, Intel Xeon).", "RPBE single point on a slab in our DFT code, with a search for lower electronic states, 2 runs (110 to 115 atoms): 61 to 75 s each on 16 vCPUs (AMD EPYC).", "rev-vdW-DF2 single point on a slab in our DFT code, with a search for lower electronic states (115 atoms): 441 s on 32 vCPUs (AMD EPYC).", "rev-vdW-DF2 force constants of an adsorbate by finite differences in our DFT code (115 atoms): 2,563 s on 16 vCPUs (Intel Xeon)."]}